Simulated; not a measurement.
{"formula": "Zn2SiO4", "space_group": "R-3", "property": "Raman spectrum", "method": {"name": "harmonic modes at Γ, from force constants, Born charges and Raman tensors by perturbation theory in r²SCAN, with Placzek's formula for a powder's areas at 532 nm and 300 K, off resonance", "program": "The DFT code, with our own scripts for the modes, their symmetries and their areas", "known_error": "In our tests on 40 insulators, half of 110 measured Raman lines were met within 1.4%, and nine in ten within 7%; the line of largest area was the one that is measured strongest in 8 of 10 crystals (whose spectra we took from memory), and no efficiency was set against a measured one."}, "notes": ["Strongest means of largest area. Widths aren't calculated, and a narrow line may stand taller.", "Only a few kinds of bond are examined in naming a mode's motion, so it may also stretch others.", "The remaining notes are on the crystal's structure and ground state.", "The gap in r²SCAN is typically 20 to 30% too narrow, by our tests."], "values": {"lines_allowed_by_symmetry": 42, "strongest_line_cm-1": 871, "strongest_line_percent_of_area": 45, "strongest_line_efficiency_1e-9_per_cm_per_sr": 22, "total_efficiency_1e-9_per_cm_per_sr": 49, "lines": [{"frequency_cm-1": 75, "symmetry": "Ag", "area_percent_of_strongest": 30, "kinetic_energy_and_motion": "Zn 69%, O 21%"}, {"frequency_cm-1": 78, "symmetry": "Eg", "area_percent_of_strongest": 16, "kinetic_energy_and_motion": "Zn 52%, O 40%"}, {"frequency_cm-1": 88, "symmetry": "Eg", "area_percent_of_strongest": 8, "kinetic_energy_and_motion": "Zn 77%, O 18%"}, {"frequency_cm-1": 99, "symmetry": "Ag", "area_percent_of_strongest": "<1", "kinetic_energy_and_motion": "Zn 69%, O 30%"}, {"frequency_cm-1": 109, "symmetry": "Eg", "area_percent_of_strongest": 3, "kinetic_energy_and_motion": "Zn 73%, O 18%"}, {"frequency_cm-1": 113, "symmetry": "Ag", "area_percent_of_strongest": 1, "kinetic_energy_and_motion": "Zn 85%"}, {"frequency_cm-1": 137, "symmetry": "Ag", "area_percent_of_strongest": "<1", "kinetic_energy_and_motion": "Zn 52%, O 41%"}, {"frequency_cm-1": 141, "symmetry": "Eg", "area_percent_of_strongest": 2, "kinetic_energy_and_motion": "Zn 55%, O 35%"}, {"frequency_cm-1": 156, "symmetry": "Ag", "area_percent_of_strongest": "<1", "kinetic_energy_and_motion": "Zn 58%, O 27%"}, {"frequency_cm-1": 161, "symmetry": "Eg", "area_percent_of_strongest": "<1", "kinetic_energy_and_motion": "Zn 71%, O 21%"}, {"frequency_cm-1": 171, "symmetry": "Ag", "area_percent_of_strongest": 2, "kinetic_energy_and_motion": "O 61%, Zn 34%"}, {"frequency_cm-1": 188, "symmetry": "Ag", "area_percent_of_strongest": 4, "kinetic_energy_and_motion": "Zn 50%, O 49%"}, {"frequency_cm-1": 196, "symmetry": "Eg", "area_percent_of_strongest": "<1", "kinetic_energy_and_motion": "O 66%, Zn 33%"}, {"frequency_cm-1": 212, "symmetry": "Eg", "area_percent_of_strongest": 1, "kinetic_energy_and_motion": "O 57%, Zn 41%"}, {"frequency_cm-1": 214, "symmetry": "Ag", "area_percent_of_strongest": "<1", "kinetic_energy_and_motion": "Zn 82%, O 17%"}, {"frequency_cm-1": 233, "symmetry": "Eg", "area_percent_of_strongest": "<1", "kinetic_energy_and_motion": "Zn 64%, O 33%"}, {"frequency_cm-1": 266, "symmetry": "Ag", "area_percent_of_strongest": "<1", "kinetic_energy_and_motion": "O 84%"}, {"frequency_cm-1": 267, "symmetry": "Eg", "area_percent_of_strongest": "<1", "kinetic_energy_and_motion": "Zn 59%, O 37%"}, {"frequency_cm-1": 283, "symmetry": "Ag", "area_percent_of_strongest": "<1", "kinetic_energy_and_motion": "O 64%, Zn 25%; shifts SiO₄ groups"}, {"frequency_cm-1": 295, "symmetry": "Eg", "area_percent_of_strongest": 1, "kinetic_energy_and_motion": "O 77%, Zn 17%"}, {"frequency_cm-1": 384, "symmetry": "Ag", "area_percent_of_strongest": 3, "kinetic_energy_and_motion": "O 55%, Si 35%"}, {"frequency_cm-1": 386, "symmetry": "Ag", "area_percent_of_strongest": 3, "kinetic_energy_and_motion": "O 49%, Si 32%, Zn 18%; stretches Zn–O"}, {"frequency_cm-1": 394, "symmetry": "Eg", "area_percent_of_strongest": 1, "kinetic_energy_and_motion": "O 51%, Si 36%; stretches Zn–O"}, {"frequency_cm-1": 398, "symmetry": "Eg", "area_percent_of_strongest": 3, "kinetic_energy_and_motion": "O 56%, Si 26%, Zn 19%; stretches Zn–O"}, {"frequency_cm-1": 460, "symmetry": "Eg", "area_percent_of_strongest": "<1", "kinetic_energy_and_motion": "O 60%, Si 35%; bends SiO₄ groups"}, {"frequency_cm-1": 478, "symmetry": "Ag", "area_percent_of_strongest": 1, "kinetic_energy_and_motion": "O 65%, Si 25%; bends SiO₄ groups"}, {"frequency_cm-1": 489, "symmetry": "Ag", "area_percent_of_strongest": "<1", "kinetic_energy_and_motion": "O 84%; turns SiO₄ groups"}, {"frequency_cm-1": 494, "symmetry": "Eg", "area_percent_of_strongest": "<1", "kinetic_energy_and_motion": "O 87%; turns SiO₄ groups"}, {"frequency_cm-1": 549, "symmetry": "Ag", "area_percent_of_strongest": 1, "kinetic_energy_and_motion": "O 88%; bends SiO₄ groups"}, {"frequency_cm-1": 556, "symmetry": "Eg", "area_percent_of_strongest": "<1", "kinetic_energy_and_motion": "O 91%; bends SiO₄ groups"}, {"frequency_cm-1": 589, "symmetry": "Ag", "area_percent_of_strongest": "<1", "kinetic_energy_and_motion": "O 87%; bends SiO₄ groups"}, {"frequency_cm-1": 592, "symmetry": "Eg", "area_percent_of_strongest": "<1", "kinetic_energy_and_motion": "O 83%; bends SiO₄ groups"}, {"frequency_cm-1": 616, "symmetry": "Ag", "area_percent_of_strongest": "<1", "kinetic_energy_and_motion": "O 86%; bends SiO₄ groups"}, {"frequency_cm-1": 623, "symmetry": "Eg", "area_percent_of_strongest": "<1", "kinetic_energy_and_motion": "O 91%; bends SiO₄ groups"}, {"frequency_cm-1": 871, "symmetry": "Ag", "area_percent_of_strongest": 100, "kinetic_energy_and_motion": "O 95%; stretches Si–O"}, {"frequency_cm-1": 871, "symmetry": "Eg", "area_percent_of_strongest": 2, "kinetic_energy_and_motion": "O 95%; stretches Si–O symmetrically"}, {"frequency_cm-1": 892, "symmetry": "Ag", "area_percent_of_strongest": 5, "kinetic_energy_and_motion": "O 63%, Si 37%; stretches Si–O antisymmetrically"}, {"frequency_cm-1": 902, "symmetry": "Eg", "area_percent_of_strongest": 3, "kinetic_energy_and_motion": "O 62%, Si 38%; stretches Si–O antisymmetrically"}, {"frequency_cm-1": 911, "symmetry": "Ag", "area_percent_of_strongest": 9, "kinetic_energy_and_motion": "O 62%, Si 38%; stretches Si–O antisymmetrically"}, {"frequency_cm-1": 912, "symmetry": "Eg", "area_percent_of_strongest": 4, "kinetic_energy_and_motion": "O 62%, Si 38%; stretches Si–O antisymmetrically"}, {"frequency_cm-1": 951, "symmetry": "Eg", "area_percent_of_strongest": 10, "kinetic_energy_and_motion": "O 60%, Si 39%; stretches Si–O antisymmetrically"}, {"frequency_cm-1": 959, "symmetry": "Ag", "area_percent_of_strongest": 2, "kinetic_energy_and_motion": "O 59%, Si 41%; stretches Si–O antisymmetrically"}], "optical_modes_by_where_symmetry_allows_them": {"Raman": "21Ag + 21Eg", "infrared": "20Au + 20Eu"}, "mean_electronic_permittivity": 2.97}, "structure": {"cell": {"a": 13.942, "c": 9.289}, "sites": [["Zn", "18f", 0.0171, 0.2094, 0.0844], ["Zn", "18f", 0.0222, 0.2145, 0.4183], ["Si", "18f", 0.0155, 0.2114, 0.7504], ["O", "18f", 0.0036, 0.3219, 0.7488], ["O", "18f", 0.077, 0.2057, 0.8965], ["O", "18f", 0.082, 0.2079, 0.6068], ["O", "18f", 0.105, 0.2156, 0.25]], "relaxed_in": "r²SCAN", "starting_structure": "a measured one from the Crystallography Open Database"}, "ground_state": {"method": "r²SCAN", "program": "dft", "energy_above_hull_meV_per_atom": 0, "magnetic_order": "none"}, "notes_on_the_results": {"notes": ["In the vibration at 871 cm⁻¹, with the largest move of an atom taken as 0.1 Å, the first-order changes of length include +0.02 to +0.12 Å for Si–O (1.63 to 1.64 Å long) and −0.07 to −0.02 Å for Zn–O (1.94 to 1.98 Å long, and changing most at 1.98).", "For the three strongest lines, the sites with at least 15% of the kinetic energy are: O3 (41%), O2 (25%) and O1 (21%) in the Ag line at 871 cm⁻¹; Zn1 (38%) and Zn2 (31%) in the Ag line at 75 cm⁻¹; Zn2 (30%) and Zn1 (22%) in the Eg line at 78 cm⁻¹. An element's sites are numbered in the structure's order.", "A separate calculation of its harmonic spectrum, by frozen waves, found no imaginary mode at its own wavevectors."]}, "run_times": {"this_property": ["r²SCAN DFPT Γ-point phonons, permittivity and Born charges with their ground state (42 atoms, 3×3×3 k-mesh, further k-points of its own for the field's response): 1.8 min on 16 vCPUs (AMD EPYC).", "r²SCAN DFPT Raman tensors and χ⁽²⁾ with their ground state (42 atoms, 2×2×2 k-mesh, 3×3×3 k-mesh for the density and further k-points of its own for the field's response): 3.0 min on 16 vCPUs (AMD EPYC).", "Together these used 76 vCPU-minutes."]}}